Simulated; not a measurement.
{"formula": "C17H9ClN2O2", "space_group": "P-1", "property": "spin–orbit splittings at the band edges", "method": {"name": "r²SCAN with spin–orbit coupling", "program": "dft", "known_error": "In our tests on 11 semiconductors with no atom heavier than tellurium, r²SCAN's split-off energies were typically 5% under the measured ones (in Carrier and Wei, arXiv:cond-mat/0403409), while its gaps are usually too narrow, and its spin splittings have had only one test against measurement (Sakano et al., arXiv:1205.3005)."}, "notes": ["The bands, and so the gap, were made self-consistent with spin–orbit coupling, with no atom moved.", "The crystal has an inversion, which with time reversal keeps every level twofold, so no band's spins are split.", "Coordinates of k are in the reciprocal axes of the conventional cell.", "The remaining notes are on the crystal's structure and ground state.", "In a crystal of molecules, the gap in r²SCAN+rVV10 was typically 35 to 45% narrower than by G₀W₀ in our tests."], "structure": {"cell": {"a": 7.807, "b": 8.083, "c": 12.512, "alpha": 71.87, "beta": 77.69, "gamma": 59.72}, "sites": [["C", "2i", 0.009, 0.3896, 0.3025], ["C", "2i", 0.0434, 0.7506, 0.6303], ["C", "2i", 0.0742, 0.4228, 0.6736], ["C", "2i", 0.1173, 0.1076, 0.7236], ["C", "2i", 0.119, 0.3047, 0.1155], ["C", "2i", 0.1739, 0.714, 0.5337], ["C", "2i", 0.2024, 0.3899, 0.5739], ["C", "2i", 0.2434, 0.0608, 0.6266], ["C", "2i", 0.2488, 0.5389, 0.5041], ["C", "2i", 0.2843, 0.2029, 0.5513], ["C", "2i", 0.2999, 0.2734, 0.0388], ["C", "2i", 0.3359, 0.3367, 0.1995], ["C", "2i", 0.3383, 0.7706, 0.0692], ["C", "2i", 0.3428, 0.2376, 0.933], ["C", "2i", 0.3862, 0.7343, 0.962], ["C", "2i", 0.4309, 0.2886, 0.0902], ["C", "2i", 0.4735, 0.7828, 0.1194], ["H", "2i", 0.019, 0.1093, 0.3479], ["H", "2i", 0.0845, -0.0045, 0.7842], ["H", "2i", 0.2121, 0.8274, 0.4817], ["H", "2i", 0.1999, 0.7821, 0.1153], ["H", "2i", 0.2397, 0.2273, 0.8927], ["H", "2i", 0.307, 0.9133, 0.615], ["H", "2i", 0.2853, 0.7187, 0.9234], ["H", "2i", 0.3442, 0.5116, 0.4279], ["H", "2i", 0.3777, 0.1765, 0.4743], ["O", "2i", 0.0253, 0.7053, 0.8963], ["O", "2i", 0.4004, 0.3592, 0.2706], ["N", "2i", 0.0335, 0.2814, 0.7469], ["N", "2i", 0.1467, 0.3487, 0.2083], ["Cl", "2i", 0.4106, 0.8259, 0.2533]], "relaxed_in": "r²SCAN+rVV10", "starting_structure": "a measured one from the Crystallography Open Database"}, "values": {"r²SCAN_gap_without_the_coupling_eV": 2.59, "r²SCAN_gap_with_the_coupling_eV": 2.59, "valence_top_at": "zone-boundary point k = (0, 0, 0.5)", "conduction_bottom_at": "near k = (0.17, 0, 0.33)", "valence_spin_splitting_meV": 0, "valence_spin_splitting_coefficient_α_eV_Å": 0, "conduction_spin_splitting_meV": 0, "conduction_spin_splitting_coefficient_α_eV_Å": 0}, "ground_state": {"method": "r²SCAN+rVV10", "program": "dft", "energy_above_hull_meV_per_atom": 276, "magnetic_order": "none"}, "notes_on_the_results": {"notes": ["Without the coupling, neither edge is a threefold level that lies clear of the other bands, so no split-off energy is given.", "The remaining notes are on the crystal's structure and ground state.", "Its volume ends 7% smaller than in the measured structure from which it began. The calculation leaves out thermal and zero-point expansion."]}, "run_times": {"this_property": ["r²SCAN single point, 2 runs (62 atoms): 6 s (18 k-points) and 46 s (75 k-points) on 16 vCPUs.", "r²SCAN single point with band energies, 2 runs (62 atoms, 18 k-points): 17 s (bands at 38 k-points) and 47 s (bands at 96 k-points) on 16 vCPUs (Intel Xeon).", "r²SCAN+SOC single point with band energies (62 atoms, 18 k-points, with a search for the band edges over many further k-points): 61 s on 16 vCPUs (Intel Xeon).", "Together these used 47 vCPU-minutes."]}}